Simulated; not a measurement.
{"formula": "Fe5Pt4", "space_group": "I4/mmm", "property": "orbital make-up of the electronic states", "method": {"name": "r²SCAN, with Löwdin's projections of the states", "program": "our DFT code", "known_error": "In our tests on 61 crystals, our DFT code and VASP agreed within 0.05 eV on a centre and 1 point on a share nine times in ten, but another choice of orbitals often changes a share by 10 to 60% of itself, and typically moves a centre by 0.1 eV, or by 0.3 for an early metal's d and 0.7 for a metal's p."}, "notes": ["Our DFT code projects the states on free atoms' orbitals, made orthogonal by Löwdin's method, and our own script averages over energy, so counts and shares are approximate.", "A shell's centre is the mean energy of the middle 80% of its filled states, over all its element's atoms, and its marks are the means around their 10% and 90% points. Its count includes its share of the bonds, so a formally empty shell has one too.", "Energies are from the Fermi level, and states are counted down to −12 eV. A shell may have gaps between its marks, so its centre is a mean and needn't be a level. Weight in a distant band can pull a mark far out, and the centre too.", "Densities of states are of both spins, and are converged to about 5%, except beside narrow peaks and in dips. Those at the Fermi level are averaged over about 0.1 eV, so beside a steep edge they take in its tail.", "The rest of the states lies in shells that aren't named, such as most elements' outer s, or in no orbital, as between the atoms. Most metals' empty p shells aren't projected on, so their neighbours' counts and shares take in part of that weight.", "These states are calculated without spin–orbit coupling, which would split Pt 5d.", "The remaining notes are on the crystal's structure and ground state.", "r²SCAN puts the magnetic metals Cr, Fe and Co too low in energy beside many of their compounds, so one that has been made can seem unstable, most of all where that element is among its competing phases.", "r²SCAN can give a metal moments that are too large, or that the real one lacks, and can choose the wrong order."], "structure": {"cell": {"a": 8.21, "c": 3.683}, "sites": [["Fe", "2a", 0, 0, 0], ["Fe", "8h", 0.3328, 0.3328, 0], ["Pt", "8i", 0.321, 0, 0]], "relaxed_in": "r²SCAN", "starting_structure": "a calculated one from the Alexandria database"}, "values": {"filled_shells": {"Fe 3d": {"electrons_per_atom": 6.6, "centre_eV": -3.2, "lower_mark_eV": -5.4, "upper_mark_eV": -0.8}, "Pt 5d": {"electrons_per_atom": 9.1, "centre_eV": -3.71, "lower_mark_eV": -6.0, "upper_mark_eV": -1.4}}, "states_at_the_fermi_level_per_eV_per_atom": 0.59, "mean_states_per_eV_per_atom_in_ranges_from_the_fermi_level": {"−1.5 to 0 eV": 0.87, "−0.3 to 0 eV": 0.67, "0 to 0.3 eV": 0.72, "0 to 1.5 eV": 0.75}, "shares_at_the_fermi_level_percent": {"Fe 3d": 63, "Pt 5d": 19, "the rest": 19}, "states_at_the_fermi_level_per_eV_per_atom_of_its_element": {"Fe 3d": 0.66, "Pt 5d": 0.25}}, "ground_state": {"method": "r²SCAN", "program": "our DFT code", "energy_above_hull_meV_per_atom": 61, "magnetic_order": "ferromagnetic"}, "notes_on_the_results": {"notes": ["Within 1.5 eV of the Fermi level the density of states, per eV and atom and averaged over about 0.1 eV, is highest (1.23) at the lower end of that range. Within 1.5 eV of the Fermi level it is lowest (0.53) at +0.55 eV."]}, "run_times": {"this_property": ["Our DFT code, r²SCAN single point with density of states (9 atoms, 11×11×11 k-mesh, 20×20×20 k-mesh for the density of states, spin-polarised): 73 s on 16 vCPUs (AMD EPYC)."]}}